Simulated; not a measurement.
{"formula": "LaCoSn5", "space_group": "P4/mmm", "property": "plasma frequency and Fermi velocity", "method": {"name": "r²SCAN", "program": "The DFT code and BoltzTraP2 26.3.1", "known_error": "In our tests on 28 metals, its plasma frequencies missed the measured ones by 13% in the median and were mostly too high, most of all in the magnets Fe and FeSn, at 1.7 and 2.6 times the measured."}, "notes": ["BoltzTraP2 interpolated the bands from 13804 irreducible k-points. The sums over the Fermi surface are at 300 K, without spin–orbit coupling. The plasma frequency is Drude's, unscreened. All electrons are taken to have one mean free path λ, which isn't calculated. Correlations that make electrons heavier are left out.", "These are the figures of the magnetic order that is given, and can change much with that order.", "The remaining notes are on the crystal's structure and ground state.", "r²SCAN puts the magnetic metals Cr, Fe and Co too low in energy beside many of their compounds, so one that has been made can seem unstable, most of all where that element is among its competing phases. r²SCAN puts grey tin, the reference for Sn, about 0.1 eV per atom too far below white tin, the metal (against the real difference in Mehl et al., arXiv:2010.07168). So a metal's formation energy can be about 0.1 eV too high for each Sn atom, as our fit to measured intermetallics also finds, with a wide scatter. That changes its energy above the hull only where elemental Sn is a competing phase.", "r²SCAN can give a metal moments that are too large, or that the real one lacks, and can choose the wrong order."], "structure": {"cell": {"a": 4.642, "c": 7.865}, "sites": [["La", "1a", 0, 0, 0], ["Co", "1b", 0, 0, 0.5], ["Sn", "1c", 0.5, 0.5, 0], ["Sn", "4i", 0, 0.5, 0.313]], "relaxed_in": "r²SCAN", "starting_structure": "a calculated one from the Alexandria database"}, "values": {"plasma_frequency_eV": 3.67, "rms_fermi_velocity_1e5_m_per_s": 5.57, "resistivity_times_mean_free_path_1e-16_ohm_m2": 22.2, "lowest_plasma_frequency_eV": 2.89, "highest_plasma_frequency_eV": 4.0, "resistivity_times_mean_free_path_along_best_axis_1e-16_ohm_m2": 19.2, "resistivity_times_mean_free_path_along_worst_axis_1e-16_ohm_m2": 31.8}, "ground_state": {"method": "r²SCAN", "program": "dft", "energy_above_hull_meV_per_atom": 85, "magnetic_order": "antiferromagnetic"}, "notes_on_the_results": {"notes": ["The plasma frequency is 4.00 eV in the ab plane and 2.89 along c, with a root mean square of 3.67. On their own k-mesh, these sums have 0.40 states per eV and atom at the Fermi level.", "The resistivity times λ is 19.2 × 10⁻¹⁶ Ω m² in the ab plane and 31.8 along c, with a harmonic mean of 22.2."]}, "run_times": {"this_property": ["r²SCAN single point with band energies, 39 runs (14 atoms, 256 k-points, spin-polarised): from 39 s (bands at 52 k-points) to 4.7 min (bands at 727 k-points) on 16 vCPUs, summing to 90 min.", "BoltzTraP2, band interpolation and Boltzmann transport, 5 runs (14 atoms, 16 bands): from 3 s (52 irreducible k-points) to 24 s (1,864 irreducible k-points) on 4 vCPUs (AMD EPYC), summing to 44 s.", "BoltzTraP2, band interpolation and Boltzmann transport, 2 runs (14 atoms, 16 bands): 85 s (5,040 irreducible k-points) and 10 min (13,804 irreducible k-points) on 32 vCPUs.", "Together these used 30 vCPU-hours."]}}